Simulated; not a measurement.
{"formula": "CsZnAmTe3", "space_group": "Cmcm", "property": "magnetic ground state among collinear orders", "method": {"name": "r²SCAN+rVV10", "program": "dft", "known_error": "On compounds of Ce, Yb and the actinides in our tests, it told rightly whether a magnet has a net moment or is an antiferromagnet in 29 of 41, and gave moments to 30 of 43 that have no magnetic order."}, "notes": ["The moments are spins alone, and a site's is that within a sphere whose radius is about 0.4 of its atom's shortest bond.", "A label such as Te1 counts that element's sites, in the structure's order.", "The values with spin–orbit coupling rest on a further run, with no atom moved and the spins started along c. All the others leave it out.", "Nearly all the compounds of Am from which the hull is built are copies of like elements' compounds, so a missing competing phase is likelier than usual.", "A partly filled 5f shell has several states in r²SCAN, and a calculation can end in one that is up to 0.1 eV per atom above the lowest, with another gap and another ranking of the magnetic orders. In our tests, r²SCAN's volumes for metals with moments on americium ran from 4 to 15% too large. In our tests against measurement, r²SCAN bound trivalent americium too weakly, by about 0.8 eV for each Am atom, and tetravalent by 0.4. So it can make americium divalent where it really isn't.", "The moments on americium are the spins alone, without the orbital moment. In trivalent americium, the usual kind, the orbital moment cancels the spin, so americium may really have no moment.", "DFT can miss strong correlation in the 5f bands of americium, so the real states at the Fermi level may be quite different.", "r²SCAN+rVV10 can give a metal moments that are too large, or that the real one lacks, and can choose the wrong order."], "caution": "Some of these results are doubtful; see the notes after them.", "structure": {"cell": {"a": 4.45, "b": 16.568, "c": 11.908}, "sites": [["Cs", "4c", 0, 0.2581, 0.25], ["Zn", "4c", 0, 0.5408, 0.25], ["Am", "4a", 0, 0, 0], ["Te", "4c", 0, 0.9435, 0.25], ["Te", "8f", 0, 0.3749, 0.5617]], "relaxed_in": "r²SCAN+rVV10", "starting_structure": "a guess, made by putting other elements into another crystal's structure, with its cell estimated from like compounds, by learned potentials and a fit to DFT's volumes"}, "values": {"magnetic_order": "antiferromagnetic", "kind_of_order_is_decided_in_this_method": false, "net_moment_μB_per_formula_unit": 0.0, "site_moments_μB": {"Am": [6.22, -6.22], "Te1": [0.06, -0.06], "Te2": [0.1, -0.1]}, "with_spin_orbit": {"sizes_of_spin_moments_μB": {"Am": 6.0}}, "without_it_on_the_same_k_points": {"sizes_of_spin_moments_μB": {"Am": 6.22}}, "list_of_orders": [{"order": "the ground state's order (spins opposed in none of the Am–Am pairs at 4.44 Å, none at 5.96 Å and all at 8.58 Å)", "energy_meV_per_magnetic_atom": -0.6}, {"order": "parallel spins", "energy_meV_per_magnetic_atom": 0}, {"order": "spins opposed in none of the Am–Am pairs at 4.44 Å, half at 5.96 Å and none at 8.58 Å", "energy_meV_per_magnetic_atom": 17.1}, {"order": "spins opposed in none of the Am–Am pairs at 4.44 Å, half at 5.96 Å and all at 8.58 Å", "energy_meV_per_magnetic_atom": 18.6}, {"order": "spins opposed in none of the Am–Am pairs at 4.44 Å, all at 5.96 Å and all at 8.58 Å", "energy_meV_per_magnetic_atom": 31}]}, "ground_state": {"method": "r²SCAN+rVV10", "program": "dft", "energy_above_hull_meV_per_atom": 2}, "notes_on_the_results": {"notes": ["By their coarse meshes of k-points, the list's energies can be several meV off.", "The magnetic order is undecided, since the lowest states are too close to rank with confidence. One of them has a net moment of 6.0 μB per formula unit, and the values are for another. Spins are parallel out to 7.43 Å, and opposed in all of the Am–Am pairs at 8.58 Å and in none at 8.90 Å. The spins form alternating (010) layers, 8.3 Å apart. The pairs that Te bridges at over 140° are Am–Te–Am at 5.95 Å (145°), all parallel.", "This is the lowest state found from nine collinear starts. The list's distances and energies, per Am, are from rougher runs with fewer k-points, on the structure relaxed from parallel spins. With the two compared states relaxed and with the full k-points, this state lies 0.6 meV per Am below parallel spins. The list leaves out further states, from +31 up.", "Spin–orbit coupling takes the ground state's density of states at the Fermi level from 0.41 to 0.51 per eV per atom."]}}